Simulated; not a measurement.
{"film": "amorphous In–Al–Zn oxide (In:Al:Zn = 3:1:2)", "defect": "an oxygen vacancy", "series": "Oxygen vacancies in amorphous In–Al–Zn oxide (In:Al:Zn = 3:1:2), from site to site", "method": "Plane-wave PAW DFT in our DFT code, at the one k-point (¼, ¼, ¼) and at the film's own fixed lattice. r²SCAN found the structures, with the middle of a smooth cutoff at 330 eV in the searches and then at 540 eV. HSE06, DD-PBE0 and HISS are single points at those structures, at 510 eV. DD-PBE0 has 1/ε∞ = 0.274 of exact exchange, by the film's calculated ε∞, and HISS is a double range-separated hybrid. An even number of electrons was relaxed without spin, and then tested for a lower magnetic state in r²SCAN, but in the hybrids only at saddles with a narrow gap. \"HSE06, relaxed\" is no single point, but has each structure converged again in HSE06. At each charge DFT relaxed starting structures about the site, and for a full shell that stayed there a learned potential proposed more. The lowest form at the site was taken, which needn't be the lowest in the cell. Where hops were searched, it then settled, step by step, into any lower minimum that it reaches with its electrons kept, either over less than 0.2 eV or, if that minimum is no hop away, by a way no higher than its lowest hop. Values are for the settled form unless they say otherwise. A vacancy lies at that O site of the perfect film which is left over when all O are matched to those by the least movement, so it can move while trapped electrons stay on some of the same metals. An ionised one often settles at another site, and its main level then includes that move. Annealing, which wasn't done, would let an ionised one find lower sites and the glass close up further about it, and so raise its levels. Where no other start held two electrons, some moved metals or an O by 1 to 3 Å to make room for them, and how fast such a form arises is unknown. A formation energy has the Fermi level at the conduction edge, counts O from ½O₂ and H from ½H₂ at rest, and has Kumagai and Oba's correction for a charge's images. A level (q/q′) is the Fermi level at which those charges tie. Levels are counted from the same method's conduction edge in the perfect cell, with its atoms at rest, so a negative one is in the gap and a positive one in the band. That edge is at Γ, from a 2×2×2 mesh. Electrons that spread over more than a quarter of the atoms are the band's, and give no value. Atoms' shares and charges, lengths and harmonic wavenumbers are r²SCAN's. A free energy adds the ideal gas and three modes for each atom that comes or goes, and no other change in the film's vibrations or edges. To see whether the glass itself had relaxed, each full shell's form was undone, with any missing O put back in the best of up to 25 holes. A form one hop away wasn't, and may include such a gain. It's the end of one of the lowest few hops, and others may end lower. A metal counts as bonded to O and to H within 2.65 and 2.45 Å for In, 2.35 and 2.2 Å for Al and 2.5 and 2.25 Å for Zn. A bond to O is broken or made if it passes that by 0.15 Å on both sides. Coordinates are in Å from the O, the vacant site, the H or the middle of two H.", "film's_making": "The film is modelled by 6 cubic and periodic cells of 154 atoms, with no surface and no hydrogen of their own. They're fully oxidised (In at +3, Al at +3, Zn at +2), so no cation dopes them, and they have no carriers. A learned potential cooled each from a melt, at 30 K/ps from 1,900 to 700 K, at no pressure. Its cations began mixed at random, and cells so small can't show whether they would separate. r²SCAN relaxed the cells to zero pressure, though a cube keeps a shear stress, mostly of 1 to 2 GPa, and aged them: it put a vacancy (neutral, and +2) or a proton at each O, or a hydride beside each metal atom, relaxed, undid that and relaxed again, and kept forms that were over 0.04 eV lower with no O–O or metal–metal bond. A wider search can still find lower ones. A sputtered or ALD film isn't made so, and its structure may differ.", "known_errors": "A random sample of defects was repeated, across some tens of amorphous oxides of In or Sn with various other cations. At the same structures, 34 r²SCAN levels differed in VASP by 0.03 eV, and 70 formation energies by 0.05 (root mean squares; 2 and 4% of the gap). From each method's conduction edge, 136 levels lay on average 0.53 eV higher in r²SCAN than in the RPA with G₀W₀'s edge, and 0.38 higher in HSE06 (20 and 14% of G₀W₀'s gap). DD-PBE0's and HISS's differed from the RPA's by 2 and 4% of it (root mean squares), though their gaps are 19 and 23% wider. None of those was a one-electron level, or that of a hydroxyl's own search. The following tests are of the same methods in amorphous In–Ga–Zn oxides, and not in this film. At 34 sites r²SCAN's search was repeated with twice the effort and another seed. Of their 60 forms, 49 kept their energy within 0.05 eV. Seven came out lower, by up to 0.4 eV (about 30% of r²SCAN's gap), and four higher, by up to 0.75. Forms in five compositions were relaxed again in cells eight times as large, in r²SCAN at the lower cutoff and with no new search. Some bare vacancies then gave their electrons to the band, and fell by 0.4 to 1.5 eV (30% of r²SCAN's gap or more), so the small cell can hold forms that a film wouldn't. They were all three neutral ones whose filled level lay within 0.3 eV of the conduction edge, three of 13 from there to 0.7, and seven of nine at +1 within 0.6, but none of 13 deeper forms. With electrons kept at the defect, 39 levels moved by 0.05 eV (root mean square; 4% of that gap), and 81 formation energies by 0.06, but 20 others, in which more than five atoms move over 0.5 Å, by 0.18 (15%). Where the ionised vacancy barely stays at its site, how far it settles depends on the search. ", "lab_check": "Nothing that this method gives for defects in this film has been checked against measurements. Against six measured amorphous oxides with Sn or Mg, HSE06's gaps were on average 31% too narrow, and HISS's and DD-PBE0's 12 and 15% off (root mean squares). What follows is of the same method in oxides of In, Ga and Zn alone. We found no measured thermodynamic level or formation energy of this defect in an amorphous film, so those and their trends with composition are unchecked. In crystalline ZnO, each method makes the vacancy deep, with no stable +1 charge, as is observed. Its filled level's depth there was 32% (1.0 eV) less than its absorption peak's energy in HSE06, which misses our bar of 0.8 eV, and 9 to 11% less in DD-PBE0 and HISS. With no bar set, 53 neutral vacancies' filled levels in amorphous InGaZnO₄ were compared with the mean optical depths of states in two sorts of transistor, which were put down to vacancies only by comparison with DFT. On average HSE06's were 17 and 31% too shallow, DD-PBE0's 36 and 13% too deep, and HISS's within 15%. HSE06's gap of amorphous InGaZnO₄ is 21% under measured ones, and DD-PBE0's and HISS's are 8 to 9% over.", "cell": {"atoms": "In33 Al11 Zn22 O88", "side_Å": 12.41, "film's_density_g/cm³": 5.88}, "site": "cell 6, site 90 (In3Zn), an O that was chosen at random, apart from its cell's others", "that_O_in_the_perfect_film": {"its_metals_(and_how_many_O_each_has)": "Zn at 1.99 Å (4 O), In at 2.06 Å (5 O), In at 2.18 Å (6 O), In at 2.28 Å (6 O)", "Bader_charge_e": -1.3, "electron's_potential_energy_over_the_mean_at_O_eV": -0.11, "atoms_within_3.5_Å_xyz": "O 0.00 0.00 0.00; Zn 1.94 -0.42 0.08; In -1.53 1.37 -0.07; In -0.38 -1.64 1.40; In -0.28 -0.96 -2.05; O 1.97 -0.60 -1.85; O -0.07 -2.68 -0.79; O -2.27 -0.10 -1.73; O 1.83 -1.95 1.30; O -1.20 1.90 2.02; O -2.49 -1.12 1.34; O -0.08 0.97 -3.12; O 3.09 0.84 0.97; O -0.02 -0.81 3.31; In 2.11 2.66 0.63; O -1.29 2.92 -1.35; Zn 1.97 1.13 -2.65"}, "cell's_gap_eV": {"r²SCAN": 1.39, "HSE06": 2.46, "DD-PBE0": 3.39, "HISS": 3.39, "HSE06, relaxed": 2.51}, "calculated_static_permittivity_in_the_correction": 13.8, "charges": [{"charge": "+2", "starting_structures": "28, of which 4 went to another place or bonding", "has_settled_at_another_O_site": {"its_metals_(and_how_many_O_each_has)": "Zn at 1.96 Å (4 O), In at 2.16 Å (6 O), In at 2.18 Å (5 O), In at 2.34 Å (7 O)", "Bader_charge_e": -1.29, "electron's_potential_energy_over_the_mean_at_O_eV": 0.0}, "from_the_chosen_site_Å": 3.02, "film's_change": {"furthest_move": "O by 2.64 Å", "move_over_0.5_Å": "5 O, 2 In and 2 Zn", "bonds_broken": "3 In–O and 3 Zn–O", "bonds_made": "4 In–O and 4 Zn–O"}, "atoms_within_3.5_Å_xyz": "O -1.38 0.61 -0.84; Zn 0.05 1.99 -0.13; In -1.80 -0.94 0.60; O 0.47 1.65 1.79; In -0.51 -0.65 -2.34; In 1.34 -0.39 2.15; O 1.43 -1.35 -1.78; O -1.15 -2.29 -1.00; O -0.73 -1.15 2.43; O 2.68 0.41 0.68; O 1.69 2.19 -1.36; O 1.14 -2.71 1.19; In 2.78 0.39 -1.51", "formation_energy_eV": {"r²SCAN": 2.32, "HSE06": 2.46, "DD-PBE0": 3.29, "HISS": 3.59, "HSE06, relaxed": 2.51}, "of_which_the_images'_correction_in_r²SCAN_eV": 0.32, "formation_energy_at_the_chosen_site,_before_it_settles_eV": {"r²SCAN": 3.27, "HSE06": 3.47, "DD-PBE0": 4.3, "HISS": 4.61, "HSE06, relaxed": 3.49}}, {"charge": "+1", "starting_structures": "5, of which 2 gave electrons to the conduction band", "trapped_electrons": {"of_the_highest_filled_level": "In with 4 O has 30% (and gains 0.51 e), Zn with 3 O has 7% (and gains 0.08 e)", "closest_of_those_metals": "In–Zn at 3.71 Å, against 3.91 in the perfect film"}, "film's_change": {"furthest_move": "O by 1.15 Å", "move_over_0.5_Å": "4 O and 1 In", "bonds_broken": "2 In–O and 2 Zn–O", "bonds_made": "1 In–O and 5 Zn–O"}, "trapped_electrons'_Kohn–Sham_level_eV": {"r²SCAN": -0.67, "HSE06": -1.18, "DD-PBE0": -2.01, "HISS": -1.74}, "formation_energy_eV": {"r²SCAN": 3.85, "HSE06": 3.87, "DD-PBE0": 4.33, "HISS": 4.8}, "of_which_the_images'_correction_in_r²SCAN_eV": 0.1}, {"charge": "0", "starting_structures": "35, of which 7 gave electrons to the conduction band", "trapped_electrons": {"of_the_highest_filled_level": "In with 3 O has 23% (and gains 0.79 e), Zn with 3 O has 15% (and gains 0.33 e)", "closest_of_those_metals": "In–Zn at 2.80 Å, against 3.91 in the perfect film"}, "film's_change": {"furthest_move": "O by 1.17 Å", "move_over_0.5_Å": "4 O, 2 In and 1 Zn", "bonds_broken": "2 In–O and 2 Zn–O", "bonds_made": "1 In–O and 5 Zn–O"}, "atoms_within_3.5_Å_xyz": "Zn 1.40 -0.26 0.19; In -1.04 1.11 0.07; O 1.81 -0.51 -1.74; In -0.30 -1.02 -2.37; O -0.22 -2.62 -1.04; O 1.78 -1.93 1.17; O -2.25 -0.13 -2.03; O -1.15 1.85 2.14; In 0.00 -2.18 2.22; O 2.95 0.78 0.98; O -0.09 1.04 -3.12; O -1.27 2.84 -1.15; O -3.17 0.90 0.55; Zn 1.92 1.20 -2.59; O -2.05 -1.60 2.31; In 2.12 2.70 0.66", "trapped_electrons'_Kohn–Sham_level_eV": {"r²SCAN": -0.92, "HSE06": -1.54, "DD-PBE0": -2.37, "HISS": -2.11}, "formation_energy_eV": {"r²SCAN": 3.36, "HSE06": 3.09, "DD-PBE0": 3.15, "HISS": 3.62}}], "level_(+2/0)_from_the_conduction_edge_eV": {"r²SCAN": 0.52, "HSE06": 0.32, "DD-PBE0": -0.07, "HISS": 0.01}, "stable_charge_at_the_conduction_edge,_before_any_hop": {"r²SCAN": "+2", "HSE06": "+2", "DD-PBE0": "0", "HISS": "+2"}, "those_methods_agree_on_it": false, "levels_with_every_charge_at_the_chosen_site_eV": {"(+2/0)": {"r²SCAN": 0.04, "HSE06": -0.19, "DD-PBE0": -0.57, "HISS": -0.49}, "(+2/+1)": {"r²SCAN": 0.58, "HSE06": 0.4, "DD-PBE0": 0.03, "HISS": 0.19}, "(+1/0)": {"r²SCAN": -0.49, "HSE06": -0.78, "DD-PBE0": -1.18, "HISS": -1.18}}, "correlation_energy_U_there,_the_second_electron's_level_less_the_first's_eV": {"r²SCAN": -1.07, "HSE06": -1.18, "DD-PBE0": -1.2, "HISS": -1.37}, "notes": ["At charge +2, the film doesn't go back once the defect is undone, but in r²SCAN stays 0.06 eV over where it began.", "At charge +1, relaxing in HSE06 led to another structure, with a move of 0.8 Å, so that has no value.", "At charge 0, relaxing in HSE06 led to another structure, with a move of 0.8 Å, so that has no value."], "note_on_the_runs": "A run of rough relaxations has up to four, with the time of all and the steps of the longest.", "run_times": ["rough r²SCAN relaxations of a search, in our DFT code, 51 runs (153 to 154 atoms): 61 to 1,781 s each on 4 vCPUs (AMD EPYC, Intel Xeon).", "relaxations with a learned potential, and not DFT, 2 runs (153 atoms): 5 to 6 s each on one shared H100.", "r²SCAN relaxation and single point, in our DFT code, 7 runs (153 to 154 atoms): 121 to 433 s each on 8 vCPUs (AMD EPYC, Intel Xeon).", "single points in HSE06, DD-PBE0, HISS, with the search for lower states, in our DFT code, 5 runs (153 to 154 atoms): 36 to 118 s each on one H100.", "HSE06 relaxation and single point, in our DFT code, 5 runs (153 to 154 atoms): 21 to 54 s each on one H100.", "the molecule O₂ in each method, in our DFT code (2 atoms): 195 s on 8 vCPUs (AMD EPYC).", "r²SCAN force constants by finite differences, in our DFT code (154 atoms): 190 s on 8 vCPUs (AMD EPYC).", "single points in r²SCAN, HSE06, DD-PBE0, HISS, with the search for lower states, in our DFT code (154 atoms): 101 s on one H100.", "single points in HSE06, with the search for lower states, in our DFT code (154 atoms): 36 s on one H100."]}